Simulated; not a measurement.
{"formula": "LaZn13", "space_group": "Fm-3c", "property": "a calculation that gave no result", "of": {"calculation": "the Boltzmann equation for a metal", "settings": {"spin-orbit": false, "functional": "r2SCAN"}}, "method": {"name": "An attempt at harmonic phonons and their coupling to the electrons by linear response in r²SCAN, without spin–orbit coupling, and then at the Boltzmann equation", "program": "dft"}, "structure": {"cell": {"a": 12.05}, "sites": [["La", "8a", 0.25, 0.25, 0.25], ["Zn", "8b", 0, 0, 0], ["Zn", "96i", 0, 0.1206, 0.1785]], "relaxed_in": "r²SCAN", "starting_structure": "a calculated one from the Materials Project"}, "ground_state": {"method": "r²SCAN", "program": "dft", "energy_above_hull_meV_per_atom": 0, "magnetic_order": "none"}, "notes_on_the_results": {"notes": ["No value is given. The calculation needed more memory than a run is given here."]}, "run_times": {"this_calculation": ["r²SCAN single point (28 atoms, 3×3×3 k-mesh): 12 s on 4 vCPUs (AMD EPYC).", "r²SCAN single point (28 atoms, 6×6×6 k-mesh): 5 s on 16 vCPUs (AMD EPYC).", "r²SCAN relaxation (28 atoms, 5×5×5 k-mesh, 2 steps): 8 s on 16 vCPUs (AMD EPYC).", "r²SCAN DFPT electron–phonon coupling with its ground state, Boltzmann resistivity and Eliashberg equations, out of memory (28 atoms, 108 k-points, 4-point q-mesh): 1.9 h on 60 vCPUs (Intel Xeon).", "r²SCAN DFPT electron–phonon coupling with its ground state, Boltzmann resistivity and Eliashberg equations, out of memory (28 atoms, 108 k-points, 4-point q-mesh): 2.2 h on 60 vCPUs (Intel Xeon).", "Together these used 244 vCPU-hours."]}}